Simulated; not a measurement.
{"fragment": "CH2CH2OH", "formula": "C2H5O", "covered_by": "tmm*, 3 in the cell, or 2.9 a nm²", "abbreviations": {"tmm": "trimethylenemethane, C4H6"}, "face": "Ru(0001)", "about": "Part of a network of reactions for the thermal atomic layer deposition of Ru on itself. The slab was cut from the crystal at rev-vdW-DF2's lattice (a = 2.711, c = 4.276 Å), and is 6.4 Å thick, with its lowest 50% of atoms held. In rev-vdW-DF2's tests of this slab with Cl, CO and an adatom, a finer k-mesh than the energies' moved an energy of adsorption by up to 0.01 eV (0.5%), a wider cell (where the site was the same) by 0.01 eV (0.6%), and more held layers by 0.07 eV (3.3%), where the percentages are of those energies' mean size.", "method": "Plane-wave PAW DFT in our DFT code. rev-vdW-DF2 made the structures and vibrations, from starts that learned potentials proposed, and r²SCAN+rVV10, optB88-vdW and RPBE are single points on those structures. optB88-vdW is close kin to rev-vdW-DF2, so their agreement shows little. RPBE has no dispersion, so it binds large fragments too weakly, to the slab and to each other. A star marks what is adsorbed. Energies are electronic, with no zero-point energy unless they say so. PET-MAD ran with D3 dispersion. The slab is Ru64, with its lowest 32 atoms held, in a cell of 1.02 nm² by 22.5 Å, with a dipole correction. Its k-mesh is 2×2 shifted for structures and 3×3 shifted for energies, which are extrapolated from a Gaussian smearing of 0.2 eV. Each energy had a search for lower electronic states. rev-vdW-DF2's also tested for a magnet, and the other methods have spin only where it found one. In a bond or a structure the slab's atoms are marked (s) and the layer's (l), and z is from the slab's highest atom under the layer alone. Atoms count as bonded within 1.22 times the sum of their covalent radii plus 0.1 Å, and hollows of different stacking aren't told apart. Wavenumbers are with the slab held still, so by the reduced mass the stretch of a bond to one of its atoms is too low, by up to about half where that atom is much the lighter. The layer is held still too, so the stretch of a heavy atom's bond to one of its light atoms can be several times too low. The layer's copies are spectators, and whatever the equation names is added to them. Every structure has that same count, which stay whole on the slab but are arranged anew, and its energy is taken against the layer alone, as its own search arranged it, which needn't be the lowest way. What is added can squeeze the spectators into the rest of a small cell, which can cost more than on a wide face at this coverage. Only a metal atom that is added, bare or in a complex, may bond to spectators, and not if one of its ligands is their like. Any other bond to one counts as another species, and so as another step. Whether such a layer would form, or last at a process's temperature, isn't tested here.", "the_layer_alone_in_rev-vdW-DF2": {"copies_by_their_bonds": {"C to 1 Ru (×3)": 2, "C to 1 Ru (×4)": 1}}, "known_errors": ["Against 9 binding energies of H, O and small molecules on Ru, Rh and Ir, derived from measurements, the mean absolute error was 0.33 eV (29% of the mean size) in rev-vdW-DF2, 0.49 (43%) in r²SCAN+rVV10, 0.33 (29%) in optB88-vdW and 0.29 (25%) in RPBE. In rev-vdW-DF2, all of them were too strong. RPBE's error is mostly that of NH₃ and two alkanes, which it binds too weakly or not at all. In rev-vdW-DF2, 7 differences between them of over 0.2 eV (0.61 on average) were 25% off, and 100% had the right sign. So rev-vdW-DF2 missed our pass mark (0.2 eV and 25%, with differences under 50% off and 85% right in sign). Trends between faces are barely tested. No measured case had a halogen, a precursor or a large ligand, or was on Mo or a compound.", "That check is of clean faces. Among spectators only two values were checked, water's binding among O on Ru and CO's barrier to burning among O on Rh (with 0.44 of a layer, against the measured 0.5), and the mean absolute error was 0.18 eV (20% of the mean size) in rev-vdW-DF2, 0.33 (37%) in r²SCAN+rVV10, 0.18 (21%) in optB88-vdW and 0.27 (30%) in RPBE. These are too few for a pass.", "A lower arrangement may exist. A fragment that is no step's reactant has seldom had such a start.", "Of 161 random states and tops on covered faces, a search twice as long from another seed found one lower by over 0.1 eV for 29 (18%), by 1.12 eV at most, and only a higher one for 25. It found one for 1 of the 2 that had none.", "In 14 random cases with no spin in the narrower cells, VASP's r²SCAN+rVV10 gave the saddles' heights over their two ends within 0.008 eV of this program's on average (1.0% of their mean size), and 0.04 eV at worst."], "search": "The learned potential PET-MAD relaxed 72 starts, and then 32 changes to the lowest. Some were set aside, as it bonded to a spectator (6 starts); a spectator broke up (5 starts); it broke up (3 starts). Another learned potential relaxed the lowest again. DFT relaxed 5 of the proposed structures.", "reaction": "2 CH4(g) + H2O(g) → CH2CH2OH* + 2.5 H2(g)", "its_energy_eV": {"covered": {"rev-vdW-DF2": 2.2, "r²SCAN+rVV10": 2.12, "optB88-vdW": 2.27, "RPBE": 4.19, "range": "2.07 eV, 77% of their mean size (0.15 eV without RPBE)", "signs": "agree"}, "clean": {"rev-vdW-DF2": 1.19, "r²SCAN+rVV10": 1.17, "optB88-vdW": 1.22, "RPBE": 2.5}}, "rise_from_the_clean_face_eV": {"rev-vdW-DF2": 1.01, "r²SCAN+rVV10": 0.95, "optB88-vdW": 1.05, "RPBE": 1.68, "range": "0.73 eV, 62% of their mean size (0.10 eV without RPBE)", "signs": "agree"}, "in_rev-vdW-DF2": {"bonded": "C to 2 Ru; H to 1 Ru; O to 1 Ru", "bonded_on_the_clean_face": "C to 2 Ru; H to 1 Ru; O to 1 Ru", "bonds_to_the_slab_Å": {"C1–Ru(s)": [2.19, 2.43], "H3–Ru(s)": [1.96], "O7–Ru(s)": [2.26]}, "own_bonds_Å": {"C1–H2": 1.1, "C1–H3": 1.15, "C1–C4": 1.52, "C4–H5": 1.1, "C4–H6": 1.11, "C4–O7": 1.45, "O7–H8": 0.98}, "bader_charge_e": -0.29, "bader_charges_e": {"C1": -0.25, "H2": 0.01, "H3": -0.05, "C4": 0.47, "H5": 0.02, "H6": 0.0, "O7": -1.05, "H8": 0.56}, "work_function_eV": {"the_layer_alone": 4.04, "with_it": 3.77}, "wavenumbers_cm-1": "131 151 195 235 280 371 491 508 627 886 927 1001 1062 1123 1233 1298 1318 1378 1435 2467 2882 2956 2974 3462", "to_the_nearest_spectators_Å": ["H8–H(l) 1.83", "H3–H(l) 2.06", "O7–H(l) 2.27"], "structure_Å": "C1 0.00 0.00 1.84; H2 -0.66 -0.73 2.34; H3 -0.66 0.94 1.85; C4 1.14 0.37 2.78; H5 1.82 -0.48 2.94; H6 0.79 0.72 3.77; O7 1.95 1.42 2.21; H8 1.42 2.25 2.21; Ru(s) 0.67 -0.93 -0.02; Ru(s) -0.67 1.33 -0.07; Ru(s) 2.05 1.38 -0.05; H(l) 0.74 3.85 2.76; H(l) -2.58 0.56 2.52; H(l) 3.53 3.00 2.60"}, "run_times": ["a search for a fragment's layers with the learned potential PET-MAD (124 atoms): 1,843 s on 16 vCPUs (AMD EPYC).", "anneals by molecular dynamics, and relaxations with a learned potential, and not DFT (94 atoms): 102 s on one shared H100.", "relaxations with a learned potential, and not DFT, 2 runs (94 to 102 atoms): 1 to 2 s each on one shared H100.", "rev-vdW-DF2 relaxation of a slab in our DFT code, 9 runs (94 to 102 atoms): 94 to 258 s each on 16 vCPUs (AMD EPYC, Intel Xeon).", "rev-vdW-DF2 single point on a slab in our DFT code, with a search for lower electronic states, 5 runs (94 to 102 atoms): 39 to 573 s each on 16 vCPUs (AMD EPYC, Intel Xeon).", "a search for a fragment's poses with the learned potential PET-MAD (72 atoms): 469 s on 16 vCPUs (AMD EPYC).", "a search for a fragment's poses among spectators with the learned potential PET-MAD (102 atoms): 394 s on 16 vCPUs (Intel Xeon).", "r²SCAN+rVV10 single point on a slab in our DFT code, with a search for lower electronic states, 2 runs (94 to 102 atoms): 406 to 462 s each on 16 vCPUs (Intel Xeon).", "optB88-vdW single point on a slab in our DFT code, with a search for lower electronic states, 2 runs (94 to 102 atoms): 50 to 66 s each on 16 vCPUs (AMD EPYC, Intel Xeon).", "RPBE single point on a slab in our DFT code, with a search for lower electronic states, 2 runs (94 to 102 atoms): 50 to 52 s each on 16 vCPUs (AMD EPYC, Intel Xeon).", "rev-vdW-DF2 force constants of an adsorbate by finite differences in our DFT code, 2 runs (102 atoms): 732 to 1,021 s each on 16 vCPUs (Intel Xeon)."]}